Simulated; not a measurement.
{"formula": "PaH2Te", "space_group": "Pmmn", "property": "Bader charges", "method": {"name": "r²SCAN, with Bader's analysis of the density", "program": "our DFT code", "known_error": "In our tests on over 100 crystals, our DFT code's and VASP's mean charges of an element differed by 0.01 e in the median, and by about 0.3 e at most, in perchlorates, where our DFT code's match a calculation with all the electrons."}, "notes": ["A Bader charge is not an oxidation state: in a salt it's usually smaller, and in an alloy it also counts how the atoms share the space.", "Our own script averages the atoms' charges, and gives any maximum of the density on a bond between two like atoms of a non-metal or metalloid to those atoms.", "Electrons between the atoms, as in an electride, count as an atom's unless the density has a maximum there.", "The values leave out spin–orbit coupling.", "The remaining notes are on the crystal's structure and ground state.", "Few compounds of Pa have been made, so a missing competing phase is likelier than usual.", "A partly filled 5f shell has several states in r²SCAN, and a calculation can end in one that is up to 0.1 eV per atom above the lowest, with another gap and another ranking of the magnetic orders. In our tests, r²SCAN's volumes for metals with moments on uranium, plutonium or americium ran from 6% too small to 15% too large.", "The ground state's moments on protactinium are the spins alone, without the orbital moments that spin–orbit coupling brings. The real moments on protactinium, and their order, may be quite different, and in many such metals they vanish.", "DFT can miss strong correlation in the 5f bands of protactinium, so the real states at the Fermi level may be quite different.", "r²SCAN can give a metal moments that are too large, or that the real one lacks, and can choose the wrong order."], "caution": "The crystal's structure or ground state is in some doubt; see the notes after the results.", "structure": {"origin_choice": 2, "cell": {"a": 3.893, "b": 6.058, "c": 5.287}, "sites": [["Pa", "2a", 0.25, 0.25, 0.1214], ["H", "4e", 0.25, 0.5589, 0.8965], ["Te", "2b", 0.25, 0.75, 0.3782]], "relaxed_in": "r²SCAN", "starting_structure": "a guess, made by putting other elements into another crystal's structure, and relaxing or resizing it with learned potentials"}, "values": {"mean_charges_e": {"Pa": 1.98, "H": -0.56, "Te": -0.85}, "mean_basin_volumes_Å3": {"Pa": 19.6, "H": 5.9, "Te": 31.0}}, "ground_state": {"method": "r²SCAN", "program": "our DFT code", "energy_above_hull_meV_per_atom": 0, "magnetic_order": "ferromagnetic", "kind_of_order_is_decided_in_this_method": false}, "notes_on_the_results": {"notes": ["The remaining notes are on the crystal's structure and ground state.", "The magnetic order is undecided, since the lowest states are too close to rank with confidence.", "The ground state's bands, in r²SCAN, touch or overlap only slightly, and that functional can close a real gap.", "Spin–orbit coupling takes the ground state's density of states at the Fermi level from 0.09 to 0.13 per eV per atom."]}, "run_times": {"this_property": ["Our DFT code, r²SCAN single point with Bader charges (8 atoms, 704 k-points, spin-polarised): 33 s on 16 vCPUs (Intel Xeon)."]}}